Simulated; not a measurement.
{"formula": "Ba2Mn2AlF11", "space_group": "P3_2", "property": "Bader charges", "method": {"name": "r²SCAN+U (U = 1.7 eV on Mn), with Bader's analysis of the density", "program": "our DFT code", "known_error": "In our tests on over 100 crystals, our DFT code's and VASP's mean charges of an element differed by 0.01 e in the median, and by about 0.3 e at most, in perchlorates, where our DFT code's match a calculation with all the electrons."}, "notes": ["Sites are numbered by element in the order of the structure's list, and are given only where an element's atoms differ by 0.05 e or more.", "A Bader charge is not an oxidation state: in a salt it's usually smaller, and in an alloy it also counts how the atoms share the space.", "Our own script averages the atoms' charges, and gives any maximum of the density on a bond between two like atoms of a non-metal or metalloid to those atoms.", "The remaining notes are on the crystal's structure and ground state.", "In our tests on five chlorides and bromides, the gap in r²SCAN with a U was up to 1.5 eV too narrow. We have tested no fluoride, whose gap may be several eV too narrow.", "r²SCAN+U can choose the wrong magnetic order, or give one to a crystal that really has none."], "structure": {"cell": {"a": 7.361, "c": 14.521}, "sites": [["Ba", "3a", 0.0008, 0.1445, 0], ["Ba", "3a", 0.144, 0.5008, 0.5309], ["Mn", "3a", 0.0458, 0.7079, 0.1116], ["Mn", "3a", 0.4391, 0.1338, 0.6057], ["Al", "3a", 0.5018, 0.1758, 0.1279], ["F", "3a", 0.0078, 0.7613, 0.9737], ["F", "3a", -0.0161, 0.6161, 0.2492], ["F", "3a", 0.0831, 0.4274, 0.85], ["F", "3a", 0.1256, 0.0269, 0.8111], ["F", "3a", 0.1638, 0.3672, 0.3029], ["F", "3a", 0.1661, 0.5218, 0.0817], ["F", "3a", 0.2916, 0.2306, 0.1343], ["F", "3a", 0.4086, 0.0444, 0.0232], ["F", "3a", 0.419, 0.2645, 0.4664], ["F", "3a", 0.5543, 0.2242, 0.749], ["F", "3a", 0.564, 0.2767, 0.2447]], "relaxed_in": "r²SCAN+U (U = 1.7 eV on Mn)", "starting_structure": "a calculated one from the Materials Project"}, "values": {"mean_charges_e": {"Ba": 1.76, "Mn": 1.64, "Al": 2.63, "F": -0.86}, "charges_of_unlike_sites_e": {"F1": -0.83, "F2": -0.83, "F3": -0.88, "F4": -0.83, "F5": -0.84, "F6": -0.84, "F7": -0.88, "F8": -0.88, "F9": -0.88, "F10": -0.88, "F11": -0.87}, "mean_basin_volumes_Å3": {"Ba": 24.0, "Mn": 10.3, "Al": 3.0, "F": 14.1}}, "ground_state": {"method": "r²SCAN+U", "program": "our DFT code", "energy_above_hull_meV_per_atom": 33, "magnetic_order": "ferrimagnetic"}, "notes_on_the_results": {"notes": ["The remaining notes are on the crystal's structure and ground state.", "Its opposed Mn moments are equal, as in an antiferromagnet, and it counts as ferrimagnetic only because no symmetry relates their sites."]}, "run_times": {"this_property": ["Our DFT code, r²SCAN+U single point with Bader charges (48 atoms, 72 k-points, spin-polarised): 2.6 min on 16 vCPUs (AMD EPYC)."]}}